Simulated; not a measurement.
{"subject": "Diffusion of Rh along the (11-22)[1-100] symmetric tilt boundary of Ru (hcp)", "series": ["Solutes and the host's own atoms diffusing along the (11-22)[1-100] symmetric tilt boundary of Ru (hcp), in which the moving element changes", "Diffusion of Rh along grain boundaries of Ru (hcp), in which the boundary changes", "Diffusion of Rh along the (11-22)[1-100] symmetric tilt boundary of metals, in which the host changes"], "method": "Plane-wave PAW r²SCAN in our DFT code, at a cutoff of 450 eV, with no spin–orbit coupling, zero-point energy, tunnelling or entropy. The periodic cell has 176 sites and one defect, 10.1 Å from its images. Its size is fixed, as are the atoms at its second boundary, 12.7 Å away. The perfect crystal's cell has 96 sites, and meshes that are about as dense. A learned potential proposed the defect's forms and the hops between them, some of several atoms at once, within about 4.5 Å of the boundary. An optimiser of ours then relaxed on r²SCAN's forces the forms that might be lowest, and the forms and saddles of the lowest routes, aiming at 0.03 eV/Å, on 4 k-points and with a Gaussian smearing of 0.25 eV. Those runs had no spin. It passed by those of the host's hops that the potential, corrected by the case's DFT results, put about 0.3 eV or more under their route's top. Hops in which atoms pass from site to site in a ring round the cell were left out. Each relaxed hop was traced from end to end, in steps that move no atom by more than about 1 Å, so a short one may have no points but its ends and its top. No frequencies were calculated. Each energy is a single point on 25 k-points, with a search for lower electronic states, extrapolated from a smearing of 0.15 eV. There the program solves a few k-points and interpolates to the rest, and the search's trials take a coarser mesh. The other methods are such single points on r²SCAN's deciding structures, on 25 k-points, scaled to their own volume of Ru: PBEsol (360 eV, lengths × 0.9954) and RPBE (360 eV, lengths × 1.0116). Lengths, charges and moments are r²SCAN's. A route is a chain of hops that carries Rh on without end, at least partly along the named direction, and its migration barrier is its highest point over that defect's lowest form. A guest and its vacancy or extra atom travel together, within about half the cell's width, so routes on which they part are left out. Each activation energy counts from the lowest state in its own cell, so where the boundary binds the mover it can have a higher one than the crystal and still carry more. An activation energy adds the cost of forming that defect from the lowest state of Rh in the same cell, with the host's atoms taken from or given to the perfect crystal.", "known_errors": "In random cases without a gap, a second search, twice as hard and on another potential, changed the easiest direction's value by 0.03 eV on average (2% of the mean value), and by over 0.1 eV in 4 of 32, and the other direction's by 0.02 eV on average (1% of the mean value), and by over 0.1 eV in 3 of 32. In tests, mostly of metals' grain boundaries, a new search in a cell of about twice the area changed the easiest direction's value by 0.15 eV on average (8% of the mean value), and by over 0.1 eV in 7 of 12, and the other direction's by 0.13 eV on average (6% of the mean value), and by over 0.1 eV in 3 of 11. One ordered boundary or interface at 0 K isn't a real one, which is more disordered and has many routes.", "lab_check": "This sort missed its lab check, of activation energies in metals. Differences between guests in one metal were off by 0.41 eV, or 148% of their measured size. Differences between metals' self-diffusion were off by 0.50 eV, or 54% of their measured size. Most guests' measurements are of the triple product, which includes segregation, and were compared with the route's top over the guest in the perfect crystal. The median of three of our higher-energy boundaries stood for a polycrystal. Each was taken in its easiest direction, though a real polycrystal needs the harder ones too.", "clean_boundary": {"method": "r²SCAN", "crystal": "hcp", "disorientation_deg": 64.8, "energy_J_m2": 0.768, "excess_volume_A": 0.13, "work_of_separation_J_m2": 6.07, "roomiest_hole_radius_A": 2.03, "roomiest_hole_radius_in_the_bulk_A": 1.89, "repeat_in_coincidence_cells": 1, "found_by": "A search of 2,347 trials on interatomic potentials, ranked by the learned PET-MAD, varied the grains' slide, the boundary's number of atoms and its repeat, at the crystal's composition. r²SCAN relaxed the lowest candidates, and this is the lowest of those that ended soundly, or the simplest that ties with it."}, "in_the_perfect_crystal": [{"defect": "Rh on a site", "searched": {"PET-MAD": {"starts": 5, "forms": 1}, "r²SCAN": {"forms": 1}}, "forms": [{"form": "A", "Rh": {"neighbours_A": {"Ru": [2.65, 2.65, 2.65, 2.65, 2.65, 2.65, 2.71, 2.71, 2.71, 2.71, 2.71, 2.71]}, "next_atom_beyond_those_A": 3.78, "Voronoi_volume_A3": 13.6, "from_the_nearest_Ru_site_A": 0.0, "Bader_charge_e": -0.23}, "over_the_lowest_form_eV": {"r²SCAN": 0.0}}], "lowest_form_over_the_lowest_state_of_Rh_here_eV": {"r²SCAN": 0.0, "PBEsol": 0.0, "RPBE": 0.0}}, {"defect": "Rh in place of Ru, with one Ru vacancy", "searched": {"PET-MAD": {"starts": 40, "forms": 10, "paths": 33}, "r²SCAN": {"forms": 8, "paths": 3, "further_tops_looked_at": 3}}, "forms": [{"form": "A", "Rh": {"neighbours_A": {"Ru": [2.64, 2.64, 2.65, 2.65, 2.66, 2.66, 2.69, 2.7, 2.72, 2.72, 2.74]}, "next_atom_beyond_those_A": 3.75, "Voronoi_volume_A3": 14.6, "from_the_nearest_Ru_site_A": 0.02, "Bader_charge_e": -0.23}, "emptiest_Ru_site_before_it_was_emptied": {"neighbours_A": {"Ru": [2.64, 2.64, 2.64, 2.64, 2.64, 2.64, 2.7, 2.7, 2.7, 2.7, 2.7, 2.7]}, "next_atom_beyond_those_A": 3.78, "Voronoi_volume_A3": 13.5}, "nearest_atom_to_that_site_now_A": 2.61, "Rh_to_that_A": 2.69, "over_the_lowest_form_eV": {"r²SCAN": 0.0}}, {"form": "B", "Rh": {"neighbours_A": {"Ru": [2.64, 2.64, 2.64, 2.65, 2.65, 2.65, 2.7, 2.7, 2.7, 2.7, 2.7, 2.7]}, "next_atom_beyond_those_A": 3.78, "Voronoi_volume_A3": 13.5, "from_the_nearest_Ru_site_A": 0.0, "Bader_charge_e": -0.23}, "emptiest_Ru_site_before_it_was_emptied": {"neighbours_A": {"Ru": [2.64, 2.64, 2.64, 2.64, 2.64, 2.64, 2.7, 2.7, 2.7, 2.7, 2.7, 2.7]}, "next_atom_beyond_those_A": 3.78, "Voronoi_volume_A3": 13.5}, "nearest_atom_to_that_site_now_A": 2.59, "Rh_to_that_A": 4.26, "over_the_lowest_form_eV": {"r²SCAN": 0.07}}, {"form": "C", "Rh": {"neighbours_A": {"Ru": [2.65, 2.65, 2.65, 2.65, 2.65, 2.66, 2.71, 2.71, 2.71, 2.71, 2.71, 2.71]}, "next_atom_beyond_those_A": 3.78, "Voronoi_volume_A3": 13.6, "from_the_nearest_Ru_site_A": 0.0, "Bader_charge_e": -0.22}, "emptiest_Ru_site_before_it_was_emptied": {"neighbours_A": {"Ru": [2.64, 2.64, 2.64, 2.64, 2.64, 2.64, 2.7, 2.7, 2.7, 2.7, 2.7, 2.7]}, "next_atom_beyond_those_A": 3.78, "Voronoi_volume_A3": 13.5}, "nearest_atom_to_that_site_now_A": 2.61, "Rh_to_that_A": 4.68, "over_the_lowest_form_eV": {"r²SCAN": 0.09}}, {"form": "D", "Rh": {"neighbours_A": {"Ru": [2.65, 2.65, 2.65, 2.65, 2.65, 2.65, 2.7, 2.7, 2.71, 2.71, 2.72, 2.72]}, "next_atom_beyond_those_A": 3.77, "Voronoi_volume_A3": 13.6, "from_the_nearest_Ru_site_A": 0.01, "Bader_charge_e": -0.22}, "emptiest_Ru_site_before_it_was_emptied": {"neighbours_A": {"Ru": [2.64, 2.64, 2.64, 2.64, 2.64, 2.64, 2.7, 2.7, 2.7, 2.7, 2.7, 2.7]}, "next_atom_beyond_those_A": 3.78, "Voronoi_volume_A3": 13.5}, "nearest_atom_to_that_site_now_A": 2.61, "Rh_to_that_A": 4.69, "over_the_lowest_form_eV": {"r²SCAN": 0.11}}], "lowest_form_over_the_lowest_state_of_Rh_here_eV": {"r²SCAN": 2.76, "PBEsol": 2.99, "RPBE": 2.59}, "main_hops": [{"hop": 1, "between_forms": ["A", "A"], "atoms_that_move_A": [["Rh", 2.67]], "Rh_at_the_top": {"neighbours_A": {"Ru": [2.4, 2.46, 2.46, 2.57, 2.8, 2.8, 2.81, 2.81]}, "next_atom_beyond_those_A": 3.47, "Voronoi_volume_A3": 16.8, "Bader_charge_e": -0.12}, "top_over_its_two_ends_eV": {"r²SCAN": [2.26, 2.26]}, "top_over_the_lowest_form_eV": {"r²SCAN": 2.26}}, {"hop": 2, "between_forms": ["A", "A"], "atoms_that_move_A": [["Ru", 2.69]], "Ru_at_the_top": {"neighbours_A": {"Ru": [2.37, 2.44, 2.44, 2.8, 2.8, 2.8, 2.8], "Rh": [2.57]}, "next_atom_beyond_those_A": 3.47, "Voronoi_volume_A3": 16.7, "Bader_charge_e": 0.12}, "top_over_its_two_ends_eV": {"r²SCAN": [2.32, 2.32]}, "top_over_the_lowest_form_eV": {"r²SCAN": 2.32}}, {"hop": 3, "between_forms": ["A", "D"], "atoms_that_move_A": [["Ru", 2.68]], "Ru_at_the_top": {"neighbours_A": {"Ru": [2.39, 2.44, 2.44, 2.55, 2.8, 2.81, 2.82, 2.82]}, "next_atom_beyond_those_A": 3.47, "Voronoi_volume_A3": 16.8, "Bader_charge_e": 0.09}, "top_over_its_two_ends_eV": {"r²SCAN": [2.4, 2.29]}, "top_over_the_lowest_form_eV": {"r²SCAN": 2.4}}], "lowest_route_in_any_direction": {"hops_in_a_repeat": 5, "repeat_A": 2.7, "highest_hop": 3, "migration_barrier_eV": {"r²SCAN": 2.4, "PBEsol": 2.47, "RPBE": 2.2}}}, {"defect": "Rh as an interstitial, or on a site beside an interstitial Ru atom", "not_calculated": "The learned potential put this defect's forms, and any routes that it found, over 1 eV above another's."}], "at_the_boundary": [{"defect": "Rh on a site", "searched": {"PET-MAD": {"starts": 20, "forms": 4}, "r²SCAN": {"forms": 4}}, "forms": [{"form": "A", "Rh": {"height_A": 0.0, "neighbours_A": {"Ru": [2.65, 2.67, 2.68, 2.69, 2.71, 2.71, 2.73, 2.73, 2.75, 2.76, 2.76, 2.76]}, "next_atom_beyond_those_A": 3.79, "Voronoi_volume_A3": 14.4, "from_the_nearest_Ru_site_A": 0.02, "Bader_charge_e": -0.23}, "over_the_lowest_form_eV": {"r²SCAN": 0.0}}, {"form": "B", "Rh": {"height_A": 1.25, "neighbours_A": {"Ru": [2.53, 2.63, 2.64, 2.65, 2.66, 2.67, 2.67, 2.68, 2.68, 2.76, 2.76]}, "next_atom_beyond_those_A": 3.65, "Voronoi_volume_A3": 14.0, "from_the_nearest_Ru_site_A": 0.01, "Bader_charge_e": -0.22}, "over_the_lowest_form_eV": {"r²SCAN": 0.04}}, {"form": "C", "Rh": {"height_A": 3.51, "neighbours_A": {"Ru": [2.64, 2.65, 2.65, 2.65, 2.65, 2.66, 2.68, 2.69, 2.7, 2.71, 2.72, 2.74]}, "next_atom_beyond_those_A": 3.75, "Voronoi_volume_A3": 13.6, "from_the_nearest_Ru_site_A": 0.0, "Bader_charge_e": -0.23}, "over_the_lowest_form_eV": {"r²SCAN": 0.06}}], "lowest_form_over_the_lowest_state_of_Rh_here_eV": {"r²SCAN": 0.0, "PBEsol": 0.0, "RPBE": 0.0}}, {"defect": "Rh in place of Ru, with one Ru vacancy", "searched": {"PET-MAD": {"starts": 164, "forms": 135, "paths": 428}, "r²SCAN": {"forms": 43, "paths": 11, "further_tops_looked_at": 17}}, "forms": [{"form": "A", "Rh": {"height_A": 1.09, "neighbours_A": {"Ru": [2.63, 2.64, 2.66, 2.66, 2.67, 2.72, 2.72, 2.73, 2.76, 2.77]}, "next_atom_beyond_those_A": 3.45, "Voronoi_volume_A3": 16.2, "from_the_nearest_Ru_site_A": 0.16, "Bader_charge_e": -0.19}, "emptiest_Ru_site_before_it_was_emptied": {"height_A": 1.25, "neighbours_A": {"Ru": [2.5, 2.61, 2.63, 2.65, 2.65, 2.67, 2.67, 2.67, 2.68, 2.75, 2.76]}, "next_atom_beyond_those_A": 3.64, "Voronoi_volume_A3": 13.8}, "nearest_atom_to_that_site_now_A": 2.34, "Rh_to_that_A": 2.34, "over_the_lowest_form_eV": {"r²SCAN": 0.0}}, {"form": "B", "Rh": {"height_A": 0.0, "neighbours_A": {"Ru": [2.64, 2.67, 2.68, 2.69, 2.69, 2.7, 2.72, 2.72, 2.74, 2.76, 2.76]}, "next_atom_beyond_those_A": 3.74, "Voronoi_volume_A3": 15.2, "from_the_nearest_Ru_site_A": 0.03, "Bader_charge_e": -0.25}, "emptiest_Ru_site_before_it_was_emptied": {"height_A": 1.25, "neighbours_A": {"Ru": [2.5, 2.61, 2.63, 2.65, 2.65, 2.67, 2.67, 2.67, 2.68, 2.75, 2.76]}, "next_atom_beyond_those_A": 3.64, "Voronoi_volume_A3": 13.8}, "nearest_atom_to_that_site_now_A": 2.39, "Rh_to_that_A": 2.73, "over_the_lowest_form_eV": {"r²SCAN": 0.0}}, {"form": "C", "Rh": {"height_A": 0.01, "neighbours_A": {"Ru": [2.64, 2.65, 2.66, 2.69, 2.69, 2.7, 2.72, 2.75, 2.76, 2.76, 2.76]}, "next_atom_beyond_those_A": 3.8, "Voronoi_volume_A3": 15.1, "from_the_nearest_Ru_site_A": 0.02, "Bader_charge_e": -0.24}, "emptiest_Ru_site_before_it_was_emptied": {"height_A": 1.25, "neighbours_A": {"Ru": [2.5, 2.61, 2.63, 2.65, 2.65, 2.67, 2.67, 2.67, 2.68, 2.75, 2.76]}, "next_atom_beyond_those_A": 3.64, "Voronoi_volume_A3": 13.8}, "nearest_atom_to_that_site_now_A": 2.37, "Rh_to_that_A": 2.66, "over_the_lowest_form_eV": {"r²SCAN": 0.04}}, {"form": "D", "Rh": {"height_A": 2.31, "neighbours_A": {"Ru": [2.63, 2.65, 2.65, 2.66, 2.68, 2.69, 2.69, 2.7, 2.71, 2.72, 2.76]}, "next_atom_beyond_those_A": 3.74, "Voronoi_volume_A3": 14.9, "from_the_nearest_Ru_site_A": 0.03, "Bader_charge_e": -0.23}, "emptiest_Ru_site_before_it_was_emptied": {"height_A": 1.25, "neighbours_A": {"Ru": [2.5, 2.61, 2.63, 2.65, 2.65, 2.67, 2.67, 2.67, 2.68, 2.75, 2.76]}, "next_atom_beyond_those_A": 3.64, "Voronoi_volume_A3": 13.8}, "nearest_atom_to_that_site_now_A": 2.36, "Rh_to_that_A": 2.57, "over_the_lowest_form_eV": {"r²SCAN": 0.07}}, {"form": "E", "Rh": {"height_A": 1.26, "neighbours_A": {"Ru": [2.51, 2.62, 2.63, 2.63, 2.64, 2.67, 2.67, 2.71, 2.74, 2.8]}, "next_atom_beyond_those_A": 3.5, "Voronoi_volume_A3": 15.2, "from_the_nearest_Ru_site_A": 0.06, "Bader_charge_e": -0.2}, "emptiest_Ru_site_before_it_was_emptied": {"height_A": 1.25, "neighbours_A": {"Ru": [2.5, 2.61, 2.63, 2.65, 2.65, 2.67, 2.67, 2.67, 2.68, 2.75, 2.76]}, "next_atom_beyond_those_A": 3.64, "Voronoi_volume_A3": 13.8}, "nearest_atom_to_that_site_now_A": 2.36, "Rh_to_that_A": 2.59, "over_the_lowest_form_eV": {"r²SCAN": 0.11}}, {"form": "F", "Rh": {"height_A": 1.23, "neighbours_A": {"Ru": [2.49, 2.62, 2.62, 2.66, 2.69, 2.7, 2.71, 2.73, 2.74, 2.77]}, "next_atom_beyond_those_A": 3.46, "Voronoi_volume_A3": 15.4, "from_the_nearest_Ru_site_A": 0.08, "Bader_charge_e": -0.21}, "emptiest_Ru_site_before_it_was_emptied": {"height_A": 1.25, "neighbours_A": {"Ru": [2.5, 2.61, 2.63, 2.65, 2.65, 2.67, 2.67, 2.67, 2.68, 2.75, 2.76]}, "next_atom_beyond_those_A": 3.64, "Voronoi_volume_A3": 13.8}, "nearest_atom_to_that_site_now_A": 2.36, "Rh_to_that_A": 2.58, "over_the_lowest_form_eV": {"r²SCAN": 0.13}}, {"form": "G", "Rh": {"height_A": 0.01, "neighbours_A": {"Ru": [2.65, 2.67, 2.67, 2.69, 2.71, 2.72, 2.74, 2.74, 2.75, 2.75, 2.76, 2.76]}, "next_atom_beyond_those_A": 3.8, "Voronoi_volume_A3": 14.4, "from_the_nearest_Ru_site_A": 0.01, "Bader_charge_e": -0.23}, "emptiest_Ru_site_before_it_was_emptied": {"height_A": 1.25, "neighbours_A": {"Ru": [2.5, 2.61, 2.63, 2.65, 2.65, 2.67, 2.67, 2.67, 2.68, 2.75, 2.76]}, "next_atom_beyond_those_A": 3.64, "Voronoi_volume_A3": 13.8}, "nearest_atom_to_that_site_now_A": 2.36, "Rh_to_that_A": 5.07, "over_the_lowest_form_eV": {"r²SCAN": 0.14}}, {"form": "H", "Rh": {"height_A": 1.25, "neighbours_A": {"Ru": [2.49, 2.61, 2.63, 2.65, 2.66, 2.66, 2.67, 2.68, 2.68, 2.76, 2.76]}, "next_atom_beyond_those_A": 3.63, "Voronoi_volume_A3": 13.8, "from_the_nearest_Ru_site_A": 0.01, "Bader_charge_e": -0.24}, "emptiest_Ru_site_before_it_was_emptied": {"height_A": 1.25, "neighbours_A": {"Ru": [2.5, 2.61, 2.63, 2.65, 2.65, 2.67, 2.67, 2.67, 2.68, 2.75, 2.76]}, "next_atom_beyond_those_A": 3.64, "Voronoi_volume_A3": 13.8}, "nearest_atom_to_that_site_now_A": 2.37, "Rh_to_that_A": 3.65, "over_the_lowest_form_eV": {"r²SCAN": 0.16}}, {"form": "I", "Rh": {"height_A": 1.24, "neighbours_A": {"Ru": [2.5, 2.62, 2.63, 2.65, 2.66, 2.67, 2.68, 2.68, 2.69, 2.77]}, "next_atom_beyond_those_A": 3.61, "Voronoi_volume_A3": 15.2, "from_the_nearest_Ru_site_A": 0.01, "Bader_charge_e": -0.22}, "emptiest_Ru_site_before_it_was_emptied": {"height_A": 0.0, "neighbours_A": {"Ru": [2.65, 2.65, 2.67, 2.67, 2.69, 2.69, 2.73, 2.73, 2.75, 2.75, 2.76, 2.76]}, "next_atom_beyond_those_A": 3.81, "Voronoi_volume_A3": 14.2}, "nearest_atom_to_that_site_now_A": 2.6, "Rh_to_that_A": 2.74, "over_the_lowest_form_eV": {"r²SCAN": 0.36}}, {"form": "J", "Rh": {"height_A": 0.0, "neighbours_A": {"Ru": [2.67, 2.68, 2.69, 2.69, 2.7, 2.7, 2.73, 2.73, 2.74, 2.75, 2.77, 2.77]}, "next_atom_beyond_those_A": 3.79, "Voronoi_volume_A3": 14.5, "from_the_nearest_Ru_site_A": 0.02, "Bader_charge_e": -0.22}, "emptiest_Ru_site_before_it_was_emptied": {"height_A": 0.0, "neighbours_A": {"Ru": [2.65, 2.65, 2.67, 2.67, 2.69, 2.69, 2.73, 2.73, 2.75, 2.75, 2.76, 2.76]}, "next_atom_beyond_those_A": 3.81, "Voronoi_volume_A3": 14.2}, "nearest_atom_to_that_site_now_A": 2.6, "Rh_to_that_A": 5.03, "over_the_lowest_form_eV": {"r²SCAN": 0.49}}], "lowest_form_over_the_lowest_state_of_Rh_here_eV": {"r²SCAN": 2.22, "PBEsol": 2.42, "RPBE": 2.07}, "main_hops": [{"hop": 1, "between_forms": ["F", "E"], "atoms_that_move_A": [["Rh", 2.52]], "Rh_at_the_top": {"height_A": 1.05, "neighbours_A": {"Ru": [2.45, 2.53, 2.55, 2.55, 2.64, 2.76, 2.86, 3.04]}, "next_atom_beyond_those_A": 3.21, "Voronoi_volume_A3": 16.9, "Bader_charge_e": -0.14}, "top_over_its_two_ends_eV": {"r²SCAN": [0.94, 0.96]}, "top_over_the_lowest_form_eV": {"r²SCAN": 1.07}}, {"hop": 2, "between_forms": ["one that isn't listed", "E"], "atoms_that_move_A": [["Ru", 2.2]], "Ru_at_the_top": {"height_A": 0.0, "neighbours_A": {"Ru": [2.48, 2.5, 2.63, 2.79, 2.79, 2.9], "Rh": [2.87]}, "next_atom_beyond_those_A": 3.24, "Voronoi_volume_A3": 17.9, "Bader_charge_e": 0.14, "moment_muB": 1.03}, "top_over_the_lowest_form_eV": {"r²SCAN": 1.12}}, {"hop": 3, "between_forms": ["A", "one that isn't listed"], "atoms_that_move_A": [["Ru", 2.52]], "Ru_at_the_top": {"height_A": 1.05, "neighbours_A": {"Ru": [2.42, 2.53, 2.54, 2.57, 2.72, 2.86, 3.09], "Rh": [2.55]}, "next_atom_beyond_those_A": 3.2, "Voronoi_volume_A3": 16.7, "Bader_charge_e": 0.09}, "top_over_the_lowest_form_eV": {"r²SCAN": 1.15}}, {"hop": 4, "between_forms": ["H", "F"], "atoms_that_move_A": [["Ru", 2.23]], "Ru_at_the_top": {"height_A": 0.02, "neighbours_A": {"Ru": [2.48, 2.51, 2.62, 2.82, 2.88, 2.88], "Rh": [2.8]}, "next_atom_beyond_those_A": 3.26, "Voronoi_volume_A3": 17.9, "Bader_charge_e": 0.15, "moment_muB": 1.05}, "top_over_its_two_ends_eV": {"r²SCAN": [1.02, 1.05]}, "top_over_the_lowest_form_eV": {"r²SCAN": 1.18}}, {"hop": 5, "between_forms": ["A", "H"], "atoms_that_move_A": [["Ru", 2.53]], "Ru_at_the_top": {"height_A": 1.05, "neighbours_A": {"Ru": [2.42, 2.53, 2.53, 2.63, 2.75, 2.84, 3.07], "Rh": [2.52]}, "next_atom_beyond_those_A": 3.23, "Voronoi_volume_A3": 16.7, "Bader_charge_e": 0.09}, "top_over_its_two_ends_eV": {"r²SCAN": [1.19, 1.03]}, "top_over_the_lowest_form_eV": {"r²SCAN": 1.19}}, {"hop": 6, "between_forms": ["B", "I"], "atoms_that_move_A": [["Rh", 2.73]], "Rh_at_the_top": {"height_A": 0.71, "neighbours_A": {"Ru": [2.38, 2.46, 2.49]}, "next_atom_beyond_those_A": 2.78, "Voronoi_volume_A3": 17.7, "Bader_charge_e": -0.1}, "top_over_its_two_ends_eV": {"r²SCAN": [1.73, 1.38]}, "top_over_the_lowest_form_eV": {"r²SCAN": 1.74}}, {"hop": 7, "between_forms": ["J", "one that isn't listed"], "atoms_that_move_A": [["Ru", 2.56]], "Ru_at_the_top": {"height_A": 0.0, "neighbours_A": {"Ru": [2.49, 2.49, 2.64, 2.64, 2.68, 2.68, 2.75, 2.75]}, "next_atom_beyond_those_A": 3.51, "Voronoi_volume_A3": 17.5, "Bader_charge_e": 0.07, "moment_muB": 0.63}, "top_over_the_lowest_form_eV": {"r²SCAN": 1.89}}, {"hop": 8, "between_forms": ["A", "I"], "atoms_that_move_A": [["Ru", 2.77]], "Ru_at_the_top": {"height_A": 0.73, "neighbours_A": {"Rh": [2.38], "Ru": [2.42, 2.47]}, "next_atom_beyond_those_A": 2.78, "Voronoi_volume_A3": 17.5, "Bader_charge_e": 0.14}, "top_over_its_two_ends_eV": {"r²SCAN": [1.92, 1.56]}, "top_over_the_lowest_form_eV": {"r²SCAN": 1.92}}, {"hop": 9, "between_forms": ["J", "G"], "atoms_that_move_A": [["Ru", 2.75]], "Ru_at_the_top": {"height_A": 0.69, "neighbours_A": {"Ru": [2.35, 2.44, 2.48]}, "next_atom_beyond_those_A": 2.78, "Voronoi_volume_A3": 17.5, "Bader_charge_e": 0.11}, "top_over_its_two_ends_eV": {"r²SCAN": [1.5, 1.85]}, "top_over_the_lowest_form_eV": {"r²SCAN": 1.98}}], "lowest_route_along_[1-100]": {"hops_in_a_repeat": 18, "repeat_A": {"[1-100]": 4.68, "[11-2-3]": 5.05}, "highest_hop": 9, "migration_barrier_eV": {"r²SCAN": 1.98, "PBEsol": 2.06, "RPBE": 1.85}}, "lowest_route_along_[11-2-3]": {"hops_in_a_repeat": 10, "repeat_A": {"[1-100]": 0.0, "[11-2-3]": 5.05}, "highest_hop": 5, "migration_barrier_eV": {"r²SCAN": 1.19, "PBEsol": 1.21, "RPBE": 1.11}}}, {"defect": "Rh as an interstitial, or on a site beside an interstitial Ru atom", "not_calculated": "The learned potential put this defect's forms, and any routes that it found, over 1 eV above another's."}], "result": {"in the perfect crystal": {"carried_in_r²SCAN_by": "Rh in place of Ru, with one Ru vacancy", "activation_energy_eV": {"r²SCAN": 5.16, "PBEsol": 5.46, "RPBE": 4.8}}, "along [1-100]": {"carried_in_r²SCAN_by": "Rh in place of Ru, with one Ru vacancy", "activation_energy_eV": {"r²SCAN": 4.21, "PBEsol": 4.48, "RPBE": 3.92}}, "along [11-2-3]": {"carried_in_r²SCAN_by": "Rh in place of Ru, with one Ru vacancy", "activation_energy_eV": {"r²SCAN": 3.41, "PBEsol": 3.63, "RPBE": 3.18}}, "segregation_energy_eV_negative_if_bound": {"r²SCAN": -0.07, "PBEsol": -0.06, "RPBE": -0.07}, "easiest_top_over_the_lowest_state_in_the_perfect_crystal_eV": {"r²SCAN": 3.34, "PBEsol": 3.57, "RPBE": 3.11}, "easiest_direction_less_the_perfect_crystal_eV": {"r²SCAN": -1.75, "PBEsol": -1.83, "RPBE": -1.62}, "agreement": "The methods agree on the sign. In r²SCAN, PBEsol and RPBE the activation energy is lower along the boundary. They span 0.21 eV, or 11% of the largest.", "with_the_segregation_energy_counted": {"about": "That difference plus the segregation energy is the change in the activation energy of the flux of Rh, while it's dilute and in equilibrium with the perfect crystal. A strongly bound one soon fills its sites, and then gains less.", "easiest_direction_less_the_perfect_crystal_eV": {"r²SCAN": -1.81, "PBEsol": -1.89, "RPBE": -1.68}, "agreement": "The methods agree on the sign. In r²SCAN, PBEsol and RPBE that flux has a lower activation energy along the boundary. They span 0.21 eV, or 11% of the largest."}, "second_code": "On the same structures and the relaxations' k-points, r²SCAN gives the easiest route a migration barrier of 1.16 eV in our DFT code and 1.16 eV in VASP, 0% apart.", "log10_rates": {"about": "The common logarithm of (kT/h) exp(−E/kT), per second, with that activation energy as E. The prefactor is assumed, and entropies and correlation are left out, so it may be off by a few powers of ten.", "at_100_C": {"easiest direction": {"r²SCAN": -33.2, "PBEsol": -36.1, "RPBE": -30.1, "spread": 6.0}, "perfect crystal": {"r²SCAN": -56.8, "PBEsol": -60.9, "RPBE": -51.9, "spread": 9.0}}, "at_400_C": {"easiest direction": {"r²SCAN": -12.4, "PBEsol": -14.0, "RPBE": -10.7, "spread": 3.3}, "perfect crystal": {"r²SCAN": -25.5, "PBEsol": -27.7, "RPBE": -22.8, "spread": 4.9}}}}, "structures": {"of": "Rh in place of Ru, with one Ru vacancy, at the boundary, relaxed in r²SCAN", "cell_A": [[9.3673, 5.0477, 0.0], [0.0, 10.0955, 0.0], [0.0, 0.0, 25.3809]], "boundary_at_z_A": 12.69, "symbols": "Ru Ru Ru Ru Ru Ru Ru Ru Ru Ru Ru Ru Ru Ru Ru Ru Ru Ru Ru Ru Ru Ru Ru Ru Ru Ru Ru Ru Ru Ru Ru Ru Ru Ru Ru Ru Ru Ru Ru Ru Ru Ru Ru Ru Ru Ru Ru Ru Ru Ru Ru Ru Ru Ru Ru Ru Ru Ru Ru Ru Ru Ru Ru Ru Ru Ru Ru Ru Ru Ru Ru Ru Ru Ru Ru Ru Ru Ru Ru Ru Ru Ru Ru Ru Ru Ru Ru Ru Ru Ru Ru Ru Ru Ru Ru Ru Ru Ru Ru Ru Ru Ru Ru Ru Ru Ru Ru Ru Ru Ru Ru Ru Ru Ru Ru Ru Ru Ru Ru Ru Ru Ru Ru Ru Ru Ru Ru Ru Ru Ru Ru Ru Ru Ru Ru Ru Ru Ru Ru Ru Ru Ru Ru Ru Ru Ru Ru Ru Ru Ru Ru Ru Ru Ru Ru Ru Ru Ru Ru Ru Ru Ru Ru Ru Ru Ru Ru Ru Ru Ru Ru Ru Ru Ru Rh", "lowest_form_A": [[0.76, 2.33, 0.0], [1.58, 4.86, 0.0], [3.11, 3.06, 1.25], [3.92, 0.54, 1.25], [3.11, 3.06, 24.13], [3.92, 0.54, 24.13], [0.76, 7.38, 0.0], [1.58, 9.9, 0.0], [3.11, 8.11, 1.25], [3.92, 5.59, 1.25], [3.11, 8.11, 24.13], [3.92, 5.59, 24.13], [5.45, 7.38, 0.0], [6.26, 9.9, 0.0], [7.79, 8.11, 1.25], [8.6, 5.59, 1.25], [7.79, 8.11, 24.13], [8.6, 5.59, 24.13], [5.45, 12.43, 0.0], [6.26, 14.95, 0.0], [7.79, 13.16, 1.25], [8.6, 10.64, 1.25], [7.79, 13.16, 24.13], [8.6, 10.64, 24.13], [1.58, 1.25, 2.33], [0.76, 3.77, 2.33], [3.9, 1.97, 3.51], [3.12, 4.5, 3.51], [1.56, 2.69, 4.63], [0.78, 0.17, 4.63], [3.9, 3.43, 5.79], [3.12, 0.91, 5.79], [0.78, 1.62, 6.92], [1.56, 4.14, 6.92], [3.12, 2.36, 8.08], [3.9, 4.88, 8.08], [0.78, 3.07, 9.23], [1.57, 0.56, 9.21], [3.92, 1.28, 10.38], [3.09, 3.79, 10.4], [0.76, 4.51, 11.45], [3.93, 2.7, 12.7], [3.12, 0.19, 12.72], [0.79, 4.47, 13.95], [3.08, 3.8, 15.01], [3.91, 1.28, 15.03], [0.81, 3.07, 16.14], [1.58, 0.56, 16.19], [3.12, 2.35, 17.3], [3.9, 4.87, 17.3], [0.78, 1.62, 18.47], [1.56, 4.14, 18.46], [3.91, 3.43, 19.59], [3.13, 0.91, 19.6], [1.56, 2.69, 20.75], [0.79, 0.17, 20.75], [3.91, 1.97, 21.87], [3.12, 4.5, 21.87], [0.76, 3.78, 23.05], [1.58, 1.25, 23.05], [1.58, 6.3, 2.33], [0.76, 8.82, 2.33], [3.9, 7.02, 3.51], [3.12, 9.54, 3.51], [1.56, 7.74, 4.63], [0.78, 5.22, 4.63], [3.9, 8.48, 5.79], [3.12, 5.95, 5.79], [0.78, 6.67, 6.92], [1.56, 9.2, 6.93], [3.12, 7.4, 8.08], [3.9, 9.93, 8.07], [0.77, 8.12, 9.19], [1.56, 5.6, 9.2], [3.92, 6.31, 10.37], [3.1, 8.84, 10.37], [1.57, 7.03, 11.44], [0.77, 9.55, 11.45], [3.92, 7.76, 12.69], [3.1, 5.23, 12.71], [1.57, 7.04, 13.94], [0.83, 9.62, 13.9], [3.11, 8.84, 15.01], [3.92, 6.31, 15.02], [0.78, 8.13, 16.18], [1.57, 5.6, 16.18], [3.13, 7.4, 17.31], [3.91, 9.93, 17.32], [0.79, 6.67, 18.46], [1.57, 9.2, 18.44], [3.91, 8.48, 19.59], [3.12, 5.94, 19.58], [1.56, 7.74, 20.75], [0.78, 5.22, 20.75], [3.91, 7.02, 21.87], [3.12, 9.54, 21.87], [0.76, 8.82, 23.05], [1.58, 6.3, 23.05], [6.26, 6.3, 2.33], [5.44, 8.82, 2.33], [8.59, 7.02, 3.51], [7.8, 9.54, 3.51], [6.24, 7.74, 4.63], [5.46, 5.22, 4.63], [8.59, 8.48, 5.79], [7.8, 5.95, 5.79], [5.46, 6.66, 6.92], [6.24, 9.19, 6.92], [7.8, 7.4, 8.07], [8.59, 9.91, 8.08], [5.45, 8.12, 9.19], [6.26, 5.6, 9.2], [8.59, 6.32, 10.37], [7.78, 8.85, 10.37], [6.26, 7.04, 11.45], [5.44, 9.56, 11.45], [8.59, 7.76, 12.69], [7.79, 5.24, 12.7], [6.26, 7.04, 13.94], [5.45, 9.56, 13.94], [7.8, 8.83, 15.01], [8.6, 6.31, 15.02], [5.46, 8.12, 16.19], [6.28, 5.6, 16.18], [7.81, 7.4, 17.32], [8.6, 9.92, 17.31], [5.47, 6.66, 18.46], [6.25, 9.19, 18.47], [8.59, 8.48, 19.59], [7.81, 5.95, 19.59], [6.24, 7.74, 20.75], [5.46, 5.22, 20.75], [8.59, 7.02, 21.87], [7.8, 9.54, 21.87], [5.45, 8.82, 23.05], [6.26, 6.3, 23.05], [6.26, 11.34, 2.33], [5.45, 13.87, 2.33], [8.59, 12.06, 3.51], [7.8, 14.59, 3.51], [6.24, 12.79, 4.63], [5.46, 10.26, 4.63], [8.59, 13.52, 5.79], [7.8, 11.0, 5.79], [5.46, 11.71, 6.91], [6.24, 14.24, 6.91], [7.8, 12.45, 8.07], [8.58, 14.97, 8.07], [5.46, 13.17, 9.19], [6.24, 10.65, 9.19], [8.6, 11.37, 10.38], [7.79, 13.89, 10.37], [6.25, 12.08, 11.44], [5.45, 14.6, 11.45], [8.6, 12.82, 12.7], [7.78, 10.29, 12.68], [6.27, 12.08, 13.94], [5.46, 14.6, 13.93], [7.8, 13.88, 15.02], [8.63, 11.35, 15.0], [5.47, 13.18, 16.19], [6.23, 10.65, 16.17], [7.81, 12.44, 17.3], [8.59, 14.97, 17.31], [5.47, 11.72, 18.47], [6.25, 14.24, 18.47], [8.59, 13.52, 19.59], [7.81, 11.0, 19.59], [6.25, 12.79, 20.75], [5.47, 10.26, 20.75], [8.59, 12.07, 21.87], [7.81, 14.59, 21.87], [5.45, 13.87, 23.05], [6.26, 11.34, 23.06], [1.54, 1.98, 11.6]], "top_of_the_easiest_route_A": [[0.76, 2.33, 0.0], [1.58, 4.86, 0.0], [3.11, 3.06, 1.25], [3.92, 0.54, 1.25], [3.11, 3.06, 24.13], [3.92, 0.54, 24.13], [0.76, 7.38, 0.0], [1.58, 9.9, 0.0], [3.11, 8.11, 1.25], [3.92, 5.59, 1.25], [3.11, 8.11, 24.13], [3.92, 5.59, 24.13], [5.45, 7.38, 0.0], [6.26, 9.9, 0.0], [7.79, 8.11, 1.25], [8.6, 5.59, 1.25], [7.79, 8.11, 24.13], [8.6, 5.59, 24.13], [5.45, 12.43, 0.0], [6.26, 14.95, 0.0], [7.79, 13.16, 1.25], [8.6, 10.64, 1.25], [7.79, 13.16, 24.13], [8.6, 10.64, 24.13], [1.58, 1.25, 2.33], [0.76, 3.77, 2.33], [3.9, 1.97, 3.51], [3.11, 4.49, 3.51], [1.55, 2.68, 4.63], [0.77, 0.16, 4.63], [3.89, 3.42, 5.79], [3.11, 0.9, 5.79], [0.76, 1.61, 6.92], [1.54, 4.13, 6.92], [3.1, 2.34, 8.08], [3.88, 4.86, 8.07], [0.76, 3.07, 9.23], [1.54, 0.53, 9.18], [3.9, 1.26, 10.37], [3.09, 3.79, 10.38], [0.74, 4.46, 11.56], [3.89, 2.69, 12.73], [3.11, 0.18, 12.71], [1.37, 3.14, 13.74], [3.22, 3.87, 15.12], [3.91, 1.29, 15.03], [0.8, 3.1, 16.2], [1.59, 0.57, 16.19], [3.14, 2.35, 17.31], [3.94, 4.9, 17.36], [0.8, 1.63, 18.46], [1.58, 4.16, 18.48], [3.92, 3.44, 19.6], [3.14, 0.92, 19.6], [1.57, 2.7, 20.75], [0.8, 0.18, 20.75], [3.92, 1.98, 21.88], [3.13, 4.5, 21.88], [0.77, 3.78, 23.05], [1.58, 1.25, 23.05], [1.58, 6.29, 2.33], [0.76, 8.82, 2.33], [3.9, 7.01, 3.51], [3.11, 9.54, 3.51], [1.55, 7.73, 4.63], [0.77, 5.21, 4.63], [3.89, 8.46, 5.79], [3.1, 5.94, 5.79], [0.76, 6.65, 6.92], [1.54, 9.18, 6.92], [3.1, 7.39, 8.08], [3.88, 9.91, 8.07], [0.76, 8.09, 9.19], [1.53, 5.57, 9.23], [3.89, 6.29, 10.38], [3.09, 8.82, 10.37], [1.55, 7.01, 11.45], [0.75, 9.53, 11.43], [3.92, 7.75, 12.69], [3.08, 5.18, 12.72], [1.57, 7.03, 13.95], [0.84, 9.6, 13.9], [3.1, 8.84, 15.0], [3.93, 6.35, 15.02], [0.79, 8.14, 16.17], [1.56, 5.61, 16.14], [3.14, 7.41, 17.31], [3.93, 9.92, 17.31], [0.8, 6.68, 18.45], [1.58, 9.21, 18.44], [3.92, 8.48, 19.59], [3.14, 5.97, 19.6], [1.57, 7.75, 20.76], [0.79, 5.22, 20.75], [3.92, 7.03, 21.87], [3.13, 9.55, 21.87], [0.77, 8.82, 23.05], [1.58, 6.3, 23.06], [6.26, 6.29, 2.32], [5.44, 8.82, 2.33], [8.58, 7.01, 3.51], [7.8, 9.54, 3.51], [6.23, 7.73, 4.63], [5.45, 5.21, 4.63], [8.57, 8.47, 5.79], [7.79, 5.94, 5.79], [5.45, 6.65, 6.92], [6.23, 9.18, 6.91], [7.79, 7.39, 8.06], [8.57, 9.9, 8.08], [5.43, 8.11, 9.19], [6.23, 5.58, 9.2], [8.56, 6.29, 10.35], [7.75, 8.84, 10.36], [6.22, 7.01, 11.43], [5.43, 9.54, 11.44], [8.5, 7.76, 12.64], [7.78, 5.24, 12.68], [6.28, 7.05, 13.93], [5.44, 9.57, 13.93], [7.85, 8.86, 15.0], [8.64, 6.33, 14.98], [5.51, 8.14, 16.17], [6.3, 5.62, 16.18], [7.84, 7.42, 17.31], [8.61, 9.93, 17.3], [5.49, 6.68, 18.46], [6.27, 9.2, 18.47], [8.6, 8.49, 19.59], [7.82, 5.96, 19.59], [6.26, 7.74, 20.75], [5.48, 5.22, 20.76], [8.6, 7.02, 21.87], [7.81, 9.55, 21.87], [5.45, 8.82, 23.06], [6.27, 6.3, 23.06], [6.26, 11.34, 2.33], [5.44, 13.86, 2.33], [8.58, 12.06, 3.51], [7.8, 14.59, 3.51], [6.24, 12.78, 4.63], [5.46, 10.26, 4.63], [8.58, 13.51, 5.79], [7.79, 10.99, 5.79], [5.44, 11.7, 6.91], [6.23, 14.22, 6.91], [7.79, 12.43, 8.07], [8.57, 14.96, 8.07], [5.43, 13.16, 9.2], [6.22, 10.63, 9.19], [8.59, 11.35, 10.39], [7.77, 13.87, 10.37], [6.24, 12.06, 11.44], [5.42, 14.58, 11.46], [8.6, 12.81, 12.71], [7.76, 10.29, 12.68], [6.25, 12.1, 13.94], [5.47, 14.62, 13.94], [7.82, 13.89, 15.02], [8.64, 11.39, 14.99], [5.48, 13.19, 16.19], [6.25, 10.66, 16.17], [7.83, 12.45, 17.3], [8.6, 14.99, 17.3], [5.48, 11.72, 18.47], [6.27, 14.25, 18.47], [8.61, 13.52, 19.58], [7.82, 11.01, 19.58], [6.26, 12.79, 20.75], [5.48, 10.27, 20.75], [8.6, 12.08, 21.87], [7.81, 14.6, 21.87], [5.45, 13.87, 23.05], [6.27, 11.35, 23.06], [1.52, 1.94, 11.52]]}, "run_times": ["search for forms and paths on the learned potential PET-MAD, 14 runs (95 to 176 atoms): 2 to 2,223 s each on 8 vCPUs (AMD EPYC, Intel Xeon).", "search for forms and paths on the learned potential PET-MAD, 2 runs (175 to 177 atoms): 1,527 to 7,562 s each on 16 vCPUs (AMD EPYC, Intel Xeon).", "force constants on the learned potential PET-MAD, from which DFT's optimiser starts, 17 runs (175 to 176 atoms): 49 to 290 s each on 8 vCPUs (AMD EPYC, Intel Xeon).", "r²SCAN relaxations of forms, paths and saddles in our DFT code, 18 runs (175 to 176 atoms): 16 to 183 s each on one H100.", "r²SCAN single point, with a search for lower electronic states, in our DFT code, 22 runs (175 to 176 atoms): 64 to 93 s each on one H100.", "PBEsol stresses of the perfect crystal, for its lattice, in our DFT code (2 atoms): 13 s on 16 vCPUs (AMD EPYC).", "PBEsol single point, with a search for lower electronic states, in our DFT code, 7 runs (175 to 176 atoms): 28 to 37 s each on one H100.", "RPBE stresses of the perfect crystal, for its lattice, in our DFT code (2 atoms): 13 s on 16 vCPUs (AMD EPYC).", "RPBE single point, with a search for lower electronic states, in our DFT code, 8 runs (175 to 176 atoms): 27 to 35 s each on one H100.", "r²SCAN single point, with a search for lower electronic states, in our DFT code (176 atoms): 61 s on one H200.", "PBEsol single point, with a search for lower electronic states, in our DFT code (176 atoms): 31 s on one H200.", "r²SCAN relaxations of forms, paths and saddles in our DFT code, 9 runs (95 to 96 atoms): 211 to 660 s each on 8 vCPUs (AMD EPYC 9755).", "r²SCAN single point, with a search for lower electronic states, in our DFT code, 9 runs (95 to 96 atoms): 676 to 1,341 s each on 8 vCPUs (AMD EPYC, AMD EPYC 9755).", "PBEsol single point, with a search for lower electronic states, in our DFT code, 4 runs (95 to 96 atoms): 238 to 681 s each on 8 vCPUs (AMD EPYC, AMD EPYC 9755).", "RPBE single point, with a search for lower electronic states, in our DFT code, 4 runs (95 to 96 atoms): 251 to 671 s each on 8 vCPUs (AMD EPYC, AMD EPYC 9755)."]}